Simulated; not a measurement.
{"formula": "C16H15NO2S", "space_group": "P-1", "property": "spin–orbit splittings at the band edges", "method": {"name": "r²SCAN with spin–orbit coupling", "program": "dft", "known_error": "In our tests on 11 semiconductors with no atom heavier than tellurium, r²SCAN's split-off energies were typically 5% under the measured ones (in Carrier and Wei, arXiv:cond-mat/0403409), while its gaps are usually too narrow, and its spin splittings have had only one test against measurement (Sakano et al., arXiv:1205.3005)."}, "notes": ["The bands, and so the gap, were made self-consistent with spin–orbit coupling, with no atom moved.", "The crystal has an inversion, which with time reversal keeps every level twofold, so no band's spins are split.", "Coordinates of k are in the reciprocal axes of the conventional cell.", "The remaining notes are on the crystal's structure and ground state.", "In a crystal of molecules, the gap in r²SCAN+rVV10 was typically 35 to 45% narrower than by G₀W₀ in our tests."], "values": {"r²SCAN_gap_without_the_coupling_eV": 2.95, "r²SCAN_gap_with_the_coupling_eV": 2.95, "valence_top_at": "zone-boundary point k = (0, 0.5, 0)", "conduction_bottom_at": "near k = (0.42, 0.33, −0.58)", "valence_spin_splitting_meV": 0, "valence_spin_splitting_coefficient_α_eV_Å": 0, "conduction_spin_splitting_meV": 0, "conduction_spin_splitting_coefficient_α_eV_Å": 0}, "structure": {"cell": {"a": 6.842, "b": 9.229, "c": 10.522, "alpha": 102.41, "beta": 96, "gamma": 91.77}, "sites": [["C", "2i", 0.0053, 0.2683, 0.3485], ["C", "2i", 0.0086, 0.0997, 0.3251], ["C", "2i", 0.1603, 0.6744, 0.5711], ["C", "2i", 0.188, 0.1419, 0.7591], ["C", "2i", 0.1897, 0.977, 0.7369], ["C", "2i", 0.2246, 0.2075, 0.8927], ["C", "2i", 0.2238, 0.3618, 0.9139], ["C", "2i", 0.2509, 0.0875, 0.9629], ["C", "2i", 0.2522, 0.6288, 0.0239], ["C", "2i", 0.2584, 0.4791, 0.0314], ["C", "2i", 0.2891, 0.7411, 0.1356], ["C", "2i", 0.3024, 0.4443, 0.1541], ["C", "2i", 0.3333, 0.7054, 0.2571], ["C", "2i", 0.3399, 0.5572, 0.2656], ["C", "2i", 0.3589, 0.7461, 0.6384], ["C", "2i", 0.3596, 0.915, 0.6623], ["H", "2i", 0.0124, 0.6988, 0.7458], ["H", "2i", 0.0422, 0.0675, 0.419], ["H", "2i", 0.1212, 0.0579, 0.2624], ["H", "2i", 0.1478, 0.3173, 0.3988], ["H", "2i", 0.1319, 0.7008, 0.4746], ["H", "2i", 0.162, 0.5534, 0.5551], ["H", "2i", 0.2194, 0.6593, 0.9301], ["H", "2i", 0.2847, 0.8559, 0.1265], ["H", "2i", 0.3076, 0.3288, 0.1605], ["H", "2i", 0.3419, 0.9503, 0.5688], ["H", "2i", 0.3637, 0.793, 0.3448], ["H", "2i", 0.375, 0.5292, 0.36], ["H", "2i", 0.392, 0.7142, 0.7324], ["H", "2i", 0.4779, 0.7073, 0.5796], ["H", "2i", 0.4981, 0.9661, 0.7169], ["O", "2i", 0.2269, 0.9561, 0.8723], ["O", "2i", 0.2866, 0.0896, 0.0784], ["N", "2i", 0.1584, 0.2273, 0.6748], ["S", "2i", 0.1739, 0.4003, 0.7613]], "relaxed_in": "r²SCAN+rVV10", "starting_structure": "a measured one from the Crystallography Open Database"}, "ground_state": {"method": "r²SCAN+rVV10", "program": "dft", "energy_above_hull_meV_per_atom": 177, "magnetic_order": "none"}, "notes_on_the_results": {"notes": ["Without the coupling, neither edge is a threefold level that lies clear of the other bands, so no split-off energy is given.", "The remaining notes are on the crystal's structure and ground state.", "Its volume ends 7% smaller than in the measured structure from which it began. The calculation leaves out thermal and zero-point expansion."]}, "run_times": {"this_property": ["r²SCAN single point, 2 runs (70 atoms): 19 s (18 k-points) and 51 s (72 k-points) on 16 vCPUs (Intel Xeon).", "r²SCAN single point with band energies, 2 runs (70 atoms, 18 k-points): 34 s (bands at 54 k-points) and 35 s (bands at 96 k-points) on 16 vCPUs (Intel Xeon).", "r²SCAN+SOC single point with band energies (70 atoms, 18 k-points, with a search for the band edges over many further k-points): 45 s on 16 vCPUs (Intel Xeon).", "Together these used 49 vCPU-minutes."]}}